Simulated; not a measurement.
{"formula": "CaCeH5", "space_group": "I4_1md", "property": "plasma frequency and Fermi velocity", "method": {"name": "r²SCAN", "program": "The DFT code and BoltzTraP2 26.3.1", "known_error": "In our tests on 28 metals, its plasma frequencies missed the measured ones by 13% in the median and were mostly too high, most of all in the magnets Fe and FeSn, at 1.7 and 2.6 times the measured."}, "notes": ["BoltzTraP2 interpolated the bands from 918 irreducible k-points. The sums over the Fermi surface are at 300 K, without spin–orbit coupling. The plasma frequency is Drude's, unscreened. All electrons are taken to have one mean free path λ, which isn't calculated. Correlations that make electrons heavier are left out.", "These are the figures of the magnetic order that is given, and can change much with that order.", "Where Ce's 4f states lie at the Fermi level, their correlation can make the real velocity and plasma frequency far lower.", "The remaining notes are on the crystal's structure and ground state.", "r²SCAN leaves the 4f electron of trivalent Ce at the Fermi level, which can make an insulator a metal. A partly filled 4f shell has several states in r²SCAN, and a calculation can end in one that is up to 0.1 eV per atom above the lowest.", "r²SCAN can give a metal moments that are too large, or that the real one lacks, and can choose the wrong order."], "caution": "Some of these results are doubtful; see the notes after them.", "values": {"plasma_frequency_eV": 0.54, "rms_fermi_velocity_1e5_m_per_s": 0.98, "resistivity_times_mean_free_path_1e-16_ohm_m2": 285, "lowest_plasma_frequency_eV": 0.51, "highest_plasma_frequency_eV": 0.56, "resistivity_times_mean_free_path_along_best_axis_1e-16_ohm_m2": 279, "resistivity_times_mean_free_path_along_worst_axis_1e-16_ohm_m2": 297, "spin_polarisation_of_current_percent": -57}, "structure": {"cell": {"a": 5.461, "c": 10.731}, "sites": [["Ca", "4a", 0, 0, 0], ["Ce", "4a", 0, 0, 0.473], ["H", "4a", 0, 0, 0.2469], ["H", "16c", 0.2199, 0.2521, 0.8627]], "relaxed_in": "r²SCAN", "starting_structure": "a calculated one, made by putting other elements into a structure from the Materials Project or the Crystallography Open Database and relaxing it with the learned potential PET-OMat"}, "ground_state": {"method": "r²SCAN", "program": "dft", "energy_above_hull_meV_per_atom": 17, "magnetic_order": "ferromagnetic", "kind_of_order_is_decided_in_this_method": false}, "notes_on_the_results": {"notes": ["The plasma frequency is 0.56 eV in the ab plane and 0.51 along c, with a root mean square of 0.54.", "The resistivity times λ is 279 × 10⁻¹⁶ Ω m² in the ab plane and 297 along c, with a harmonic mean of 285.", "The mean plasma frequency is 0.25 eV for the majority spin and 0.48 eV for the minority spin, which add in squares. In these sums the two spins have 0.12 and 0.01 states per eV and atom, with root-mean-square velocities of 0.48 and 2.70 × 10⁵ m/s. With one relaxation time, the current's spin polarisation is 57%, in favour of the minority spin.", "In this method it has few carriers, whose number rests on a slight overlap of the bands, so these figures are only rough.", "The remaining notes are on the crystal's structure and ground state.", "The magnetic order is undecided, since the lowest states are too close to rank with confidence.", "A distortion to a lower symmetry shifts atoms by up to 0.06 Å, which is averaged out in the structure that is given.", "The ground state's bands, in r²SCAN, touch or overlap only slightly, and that functional can close a real gap."]}, "run_times": {"this_property": ["r²SCAN single point with band energies, 5 runs (14 atoms, 600 k-points, spin-polarised): from 48 s (bands at 125 k-points) to 2.2 min (bands at 918 k-points) on 16 vCPUs, summing to 7.0 min.", "BoltzTraP2, band interpolation and Boltzmann transport, 3 runs (14 atoms, 4 bands): from 3 s (125 irreducible k-points) to 6 s (918 irreducible k-points) on 4 vCPUs, summing to 12 s.", "Together these used 1.9 vCPU-hours."]}}